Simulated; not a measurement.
{"formula": "Y6Sb2AsTe3", "space_group": "C2/m", "property": "Mössbauer parameters", "of": {"nucleus": "121Sb"}, "method": {"name": "r²SCAN+rVV10", "program": "dft", "known_error": "In our tests its isomer shifts missed 16 measured ones by 0.5 mm/s on average, and its quadrupole couplings missed 83 measured ones of various elements, three of them Sb's, by 10% in the median."}, "notes": ["The parameters are for atoms at rest. Velocities are for the γ ray of 37.13 keV. The coupling is eQVzz, for the ground level's tabulated quadrupole moment Q of −543 mb (Stone, IAEA, INDC(NDS)-0833, 2021).", "The isomer shift is against InSb, from the density at the nucleus by a straight line that is fitted to the measured shifts of 16 sites. In our tests that line put InSb itself at +0.47 mm/s, and not at zero. How well it ranks similar crystals hasn't been tested.", "Spin–orbit coupling is left out, which can move the gradients at and beside Sb and Te. In our tests it moved some heavy elements' by next to nothing, and Bi's in Bi₂Se₃ by over half."], "structure": {"cell": {"a": 18.896, "b": 4.295, "c": 8.672, "beta": 103.69}, "sites": [["Y", "4i", 0.1543, 0, 0.0823], ["Y", "4i", 0.1676, 0, 0.5763], ["Y", "4i", 0.4991, 0, 0.7763], ["Sb", "4i", 0.3336, 0, 0.6679], ["As", "2a", 0, 0, 0], ["Te", "2c", 0, 0, 0.5], ["Te", "4i", 0.3303, 0, 0.1652]], "relaxed_in": "r²SCAN+rVV10", "starting_structure": "a calculated one from the Alexandria database"}, "values": {"sites": {"Sb": {"isomer_shift_mm_per_s": 1.7, "quadrupole_coupling_mm_per_s": -0.71, "Vzz_1e21_V_per_m2": 1.62, "asymmetry": 0.8, "Vzz_axis": "at 71° to its shortest bond (to Y)"}}}, "ground_state": {"method": "r²SCAN+rVV10", "program": "dft", "energy_above_hull_meV_per_atom": 10, "magnetic_order": "none"}, "notes_on_the_results": {"notes": ["By Löwdin's projections, Sb's valence shell holds 1.50 s and 4.01 p electrons, of which the p orbital along the axis of Vzz holds 1.34 electrons, and the two across it 1.33 each on average. These counts move charge from anions to cations, so they compare only between sites with like neighbours, and to about 0.03 electron. In our tests an imbalance of under 0.2 electron followed the gradient poorly. In a few test crystals an s electron was worth about −19 mm/s of shift, and a p electron +1."]}, "run_times": {"this_property": ["r²SCAN+rVV10 single point with electric field gradients, 2 runs (12 atoms): 20 s (288 k-points) and 32 s (600 k-points) on 16 vCPUs (AMD EPYC).", "r²SCAN+rVV10 single point (12 atoms, 288 k-points): 35 s on 16 vCPUs (Intel Xeon).", "Together these used 23 vCPU-minutes."]}}